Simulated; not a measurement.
{"formula": "NbCo", "space_group": "Pnma", "property": "Bader charges", "method": {"name": "r²SCAN, with Bader's analysis of the density", "program": "our DFT code", "known_error": "In our tests on over 100 crystals, our DFT code's and VASP's mean charges of an element differed by 0.01 e in the median, and by about 0.3 e at most, in perchlorates, where our DFT code's match a calculation with all the electrons."}, "notes": ["A Bader charge is not an oxidation state: in a salt it's usually smaller, and in an alloy it also counts how the atoms share the space.", "Our own script averages the atoms' charges, and gives any maximum of the density on a bond between two like atoms of a non-metal or metalloid to those atoms.", "Electrons between the atoms, as in an electride, count as an atom's unless the density has a maximum there.", "The remaining notes are on the crystal's structure and ground state.", "r²SCAN puts the magnetic metals Cr, Fe and Co too low in energy beside many of their compounds, so one that has been made can seem unstable, most of all where that element is among its competing phases.", "r²SCAN can give a metal moments that are too large, or that the real one lacks, and can choose the wrong order."], "structure": {"cell": {"a": 5.354, "b": 4.16, "c": 5.15}, "sites": [["Nb", "4c", 0.1613, 0.25, 0.1274], ["Co", "4c", 0.0637, 0.25, 0.643]], "relaxed_in": "r²SCAN", "starting_structure": "a calculated one from the Alexandria database"}, "values": {"mean_charges_e": {"Nb": 0.94, "Co": -0.94}, "mean_basin_volumes_Å3": {"Nb": 14.3, "Co": 14.4}}, "ground_state": {"method": "r²SCAN", "program": "our DFT code", "energy_above_hull_meV_per_atom": 70, "magnetic_order": "antiferromagnetic"}, "notes_on_the_results": {"notes": ["The remaining notes are on the crystal's structure and ground state.", "The crystal lies 70 meV per atom above another structure of this formula, one built by analogy with a form of NbRh, in space group Pm-3m."]}, "run_times": {"this_property": ["Our DFT code, r²SCAN single point with Bader charges (8 atoms, 756 k-points, spin-polarised): 72 s on 16 vCPUs (Intel Xeon)."]}}